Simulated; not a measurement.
{"material": "amorphous Si₄O₅N₂", "defect": "Sn in place of Si", "method": "These results are calculated by density functional theory, in the hybrid HSE06 unless a key names another functional. The film is modelled by 6 periodic cells, with no surface, which were chosen from 32 for a low energy, a wide gap and few dangling bonds. First learned NEP potentials quenched them from the melt at about 4 K/ps and a chosen density, with springs against gas molecules, and the learned PET-MAD-S 1.6 annealed those. r²SCAN then aged each by keeping whichever of over 100 local disturbances lowered it, and r²SCAN+rVV10 relaxed it to zero stress. Plain r²SCAN then relaxed its atoms once more. Each site is a random Si atom of a cell. The film only relaxes about the defect, and isn't melted or annealed with it, so an impurity that was there during growth may be bonded otherwise. Our plane-wave PAW DFT code relaxed each charge at fixed volume and spin, first in r²SCAN (500 eV) from distorted starts and from the neighbouring charges' structures, and then in HSE06 (450 eV) from the best of those, at the k-point (¼, ¼, ¼), with Γ too for the band edges. Spin–orbit coupling and zero-point motion are left out. Charged cells have Kumagai and Oba's correction, and vertical levels that of Gake et al., both in our own code, with the film's dielectric constants from perturbation theory in r²SCAN, at Γ in one to three of its cells.", "known_error": "In our tests, mostly on vacancies, H and main-group guests in oxides and nitrides, a site's thermodynamic level in HSE06 moved by 0.05 eV in VASP at the same structures (root mean square), by 0.2 in a cell four times as large, and by 0.2 with 60% more starts, which moved a mean of six sites by 0.1. Most hardly moved, and a few by 1 eV or more. Those starts moved HSE06's vertical levels by 0.4 eV, and formation energies in both HSE06 and r²SCAN by 0.2, apart from two sites in Si₃N₄. Where we compared them, HSE06's gaps of such cells lay from about 1.5 eV under measured ones (SiO₂ and AlN) to about 1 over (Nb₂O₅), so whether a level near an edge is in a real film's gap isn't settled.", "check_against_measurements": "We found no measured level of an identified defect in an amorphous nitride. In HSE06, eleven vertical levels in amorphous oxides were 0.9 eV from measured absorption, photoemission and detrapping energies (root mean square), which misses our bar of 0.6, though an absorption also has the attraction that these leave out. The error in a change was 1.2 eV, against 2.1 for predicting none. HSE06's thermodynamic levels in two silicate glasses failed against redox potentials in melts: under 80% of pairs were in order, and changes were worse than predicting none. A melt compensates each charge and these cells don't, and the errors follow the defect's charge, by about 1 eV for each unit.", "warnings": ["Some of these results are doubtful; see the notes after them."], "definitions": "A level is the Fermi level at which two relaxed charges are equal in energy, whatever barrier lies between them. A vertical level keeps the atoms of its first charge, and has no attraction between electron and hole. Each method's edges are its own highest filled and lowest empty levels of the same cell with nothing added. They can be tail states, and they and the film's own traps can lie on the miscoordinated atoms that a fast quench leaves. U is the level at which a charge gains an electron less that at which it loses one. It is given only at sites where every carrier is on or beside the defect, and the spin on the Sn changes in both steps with no bond between anions made or broken, so its mean needn't be the difference of the mean levels. A carrier counts as spread if under about half of it lies in a sphere of 15 atoms' volume. So small a cell can't hold a shallow, hydrogen-like state. A state with no unpaired electron is spin-restricted. Each method has its own state of each charge, which is the lowest that it found, except that one with a spread carrier has to be 0.7 eV lower to count, and one with a carrier trapped elsewhere 0.5 eV. Charges that weren't tried can be lower, as the film itself can trap further carriers. A bond is any contact within 0.45 Å of the covalent radii's sum that no third atom bridges at over 80°. Formation energies have the Fermi level at the method's own valence edge, and exchange atoms with grey Sn and Si. They leave out what the glass itself gained, where undoing the defect shows a gain. If the Sn held all the change, its formal valence would be the charge plus 4. An atom's spin or share is that in its Voronoi cell.", "charges_tried": ["+1", "0", "−1", "−2"], "site": "4 of 6", "place_angstrom": [10.92, 4.71, 10.96], "bonds_of_the_Si_that_was_there_in_r2scan": "O at 1.62, N at 1.71, N at 1.71, N at 1.76 Å", "the_host_cells_atoms_by_number_of_bonds_in_r2scan": {"N": {"3": 20}, "O": {"2": 50}, "Si": {"4": 40}}, "structure_before_relaxing_made_from_the_r2scan_host": {"lattice_angstrom": [[11.634, 0.081, 0.13], [0.072, 10.887, 0.218], [0.131, 0.229, 11.407]], "positions_angstrom": {"N1": [5.5, 7.4, 11.11], "N2": [5.78, 10.94, 4.86], "N3": [0.69, 7.97, 0.64], "N4": [2.12, 9.98, 9.23], "N5": [9.8, 7.62, 12.07], "N6": [10.91, 5.09, 2.33], "N7": [3.94, 0.5, 9.6], "N8": [4.57, 8.75, 9.26], "N9": [9.28, 4.69, 0.34], "N10": [4.95, 4.87, 10.03], "N11": [6.13, 4.45, 7.3], "N12": [11.59, 7.49, 3.46], "N13": [0.51, 0.34, 4.69], "N14": [11.84, 6.14, 11.01], "N15": [1.89, 5.86, 1.93], "N16": [-0.2, 3.01, 0.3], "N17": [7.74, 4.02, 9.64], "N18": [2.92, 6.78, 10.64], "N19": [6.68, 0.52, 10.71], "N20": [10.61, 3.16, 5.19], "O21": [3.92, 6.02, 3.93], "O22": [7.98, 4.08, 4.97], "O23": [8.92, 4.46, 7.3], "O24": [6.73, 4.95, 0.52], "O25": [9.63, 2.28, 8.35], "O26": [8.79, 9.92, 0.2], "O27": [10.57, 6.12, 5.68], "O28": [1.85, 9.17, 4.85], "O29": [2.54, 2.8, 7.56], "O30": [9.46, 2.97, 2.76], "O31": [3.2, 11.35, 3.69], "O32": [6.92, 0.56, 2.13], "O33": [2.06, 4.56, 9.42], "O34": [8.93, 7.74, 4.4], "O35": [6.54, 7.03, 8.44], "O36": [5.43, 2.13, 3.46], "O37": [8.08, 1.61, 4.38], "O38": [3.67, 5.8, 7.96], "O39": [4.35, 5.2, 1.32], "O40": [0.36, 2.37, 2.86], "O41": [11.3, 8.68, 9.73], "O42": [5.16, 6.63, 6.15], "O43": [5.59, 2.44, 9.02], "O44": [0.9, 9.08, 7.18], "O45": [1.57, 0.88, 11.17], "O46": [10.46, 4.46, 9.43], "O47": [3.73, 4.32, 5.83], "O48": [0.88, 5.04, 4.41], "O49": [5.04, 1.81, 0.3], "O50": [1.63, 2.74, 5.1], "O51": [3.3, 9.46, 11.58], "O52": [7.85, 8.63, 2.26], "O53": [4.09, 7.69, 2.33], "O54": [0.49, 4.34, 7.08], "O55": [3.92, 1.74, 5.64], "O56": [10.64, 1.11, 10.55], "O57": [4.25, 10.2, 7.05], "O58": [8.82, 10.91, 9.17], "O59": [4.41, 8.71, 4.84], "O60": [7.68, 6.39, 6.2], "O61": [1.29, 9.88, 2.48], "O62": [11.31, 11.01, 8.44], "O63": [7.36, 8.97, 9.81], "O64": [6.49, 8.84, 6.5], "O65": [10.79, 8.93, 5.56], "O66": [0.68, 2.49, 9.22], "O67": [7.64, 2.49, 0.63], "O68": [10.43, 9.51, 2.14], "O69": [8.31, 6.04, 2.57], "O70": [6.32, 7.25, 3.83], "Si71": [7.95, 4.17, 11.35], "Si72": [6.58, 1.28, 0.72], "Si73": [6.5, 7.27, 6.83], "Si74": [11.42, 4.7, 5.72], "Si75": [4.72, 7.48, 3.86], "Si76": [5.26, 1.36, 10.18], "Si77": [3.51, 6.12, 2.35], "Si78": [9.15, 8.89, 1.35], "Si79": [1.83, 10.48, 3.87], "Si80": [2.94, 2.93, 6.01], "Si81": [4.4, 1.12, 4.25], "Si82": [6.09, 8.05, 9.62], "Si83": [3.78, 10.1, 8.61], "Si84": [0.57, 9.61, 8.66], "Si85": [5.26, 9.67, 5.84], "Si86": [7.92, 10.36, 10.37], "Si87": [3.96, 8.17, 10.79], "Si88": [9.54, 5.86, 1.53], "Si89": [7.63, 4.78, 6.4], "Si90": [11.87, 8.76, 2.27], "Si91": [5.44, 5.73, 11.47], "Si92": [0.53, 9.64, 5.71], "Si93": [7.81, 7.39, 3.3], "Si94": [6.11, 3.98, 9.0], "Si95": [0.54, 5.82, 3.02], "Si96": [-0.7, 3.27, 1.98], "Si97": [10.08, 0.9, 9.03], "Si98": [10.47, 7.53, 4.8], "Si99": [3.39, 5.48, 9.53], "Si100": [2.67, 10.72, 10.69], "Si101": [0.36, 1.9, 10.71], "Si102": [11.21, 7.77, 11.09], "Si103": [0.3, 2.05, 4.48], "Si104": [6.72, 1.08, 3.67], "Si105": [1.36, 3.61, 8.29], "Si106": [9.04, 2.97, 4.35], "Si107": [9.17, 3.78, 8.72], "Si108": [1.47, 6.44, 0.34], "Si109": [4.63, 5.24, 6.79], "Sn110": [10.92, 4.71, 10.96]}}, "gap_in_hse06_ev": 5.61, "gap_in_r2scan_ev": 4.63, "levels": [{"charges": "+1/0", "above_valence_edge_in_hse06_ev": 0.04, "below_conduction_edge_in_hse06_ev": 5.57, "above_valence_edge_in_r2scan_ev": -0.32, "notes_on_hse06": ["Here the spin changes on the atoms beside the Sn, and hardly on the Sn itself."]}, {"charges": "0/−1", "above_valence_edge_in_hse06_ev": 4.22, "below_conduction_edge_in_hse06_ev": 1.38, "above_valence_edge_in_r2scan_ev": 3.41}, {"charges": "−1/−2", "above_valence_edge_in_hse06_ev": 3.94, "below_conduction_edge_in_hse06_ev": 1.67, "above_valence_edge_in_r2scan_ev": 3.28}, {"charges": "0/−2", "above_valence_edge_in_hse06_ev": 4.08, "below_conduction_edge_in_hse06_ev": 1.52, "above_valence_edge_in_r2scan_ev": 3.35}], "vertical_levels": [{"from_charge": "+1", "to_charge": "0", "above_valence_edge_in_hse06_ev": 1.0, "below_conduction_edge_in_hse06_ev": 4.61}, {"from_charge": "0", "to_charge": "−1", "above_valence_edge_in_hse06_ev": 6.0, "below_conduction_edge_in_hse06_ev": -0.4, "notes_on_hse06": ["Here it lies within the conduction band."]}, {"from_charge": "−1", "to_charge": "0", "above_valence_edge_in_hse06_ev": 2.24, "below_conduction_edge_in_hse06_ev": 3.37}, {"from_charge": "−1", "to_charge": "−2", "above_valence_edge_in_hse06_ev": 5.65, "below_conduction_edge_in_hse06_ev": -0.04, "notes_on_hse06": ["Here it lies within the conduction band."]}, {"from_charge": "−2", "to_charge": "−1", "above_valence_edge_in_hse06_ev": 2.43, "below_conduction_edge_in_hse06_ev": 3.17}], "u_by_charge_in_hse06_ev": {"−1": -0.28}, "states_in_hse06": [{"charge": "+1", "unpaired_electrons": 1, "carriers": "on or beside the defect", "lowest_of_the_charges_tried_at_fermi_levels": "below 0.04 eV", "formation_energy_in_r2scan_ev": 4.65, "correction_included_in_hse06_ev": 0.43, "bonds_of_the_added_Sn": "O at 1.94, N at 2.01, N at 2.01, N at 2.03, O at 2.45 Å", "atoms_with_most_spin": [{"atom": "N14", "spin": 0.67, "from_the_added_atom_angstrom": 2.0, "bonds": "Si at 1.76, Si at 1.78, Sn at 2.03 Å"}, {"atom": "N6", "spin": 0.12, "from_the_added_atom_angstrom": 2.9, "bonds": "Si at 1.73, Si at 1.78, Si at 1.79 Å"}, {"atom": "N3", "spin": 0.11, "from_the_added_atom_angstrom": 4.3, "bonds": "Si at 1.72, Si at 1.73, Si at 1.74 Å"}], "other_minima": [{"uncorrected_energy_over_this_in_hse06_ev": -0.09, "unpaired_electrons": 1, "carriers": "some trapped elsewhere in the film"}], "unpaired_electrons_tried_in_either_method": [1], "starts": {"HSE06": 3, "r²SCAN": 8}, "largest_force_ev_per_angstrom": 0.031, "relaxed_positions_of_atoms_that_moved_over_0.15_angstrom": {"N6": [10.99, 5.1, 2.16], "N11": [5.96, 4.45, 7.26], "N14": [11.98, 6.36, 11.01], "N16": [-0.15, 2.81, 0.46], "N17": [7.61, 4.12, 9.63], "O22": [7.84, 4.07, 4.84], "O23": [8.61, 3.95, 7.16], "O24": [6.62, 4.86, 0.59], "O25": [9.64, 2.36, 8.86], "O33": [1.96, 4.71, 9.38], "O38": [3.61, 5.95, 7.97], "O41": [11.33, 8.84, 9.77], "O45": [1.77, 0.93, 11.17], "O46": [10.22, 4.85, 9.01], "O47": [3.53, 4.39, 5.91], "O56": [10.87, 0.88, 10.62], "O62": [11.41, 11.16, 8.43], "O66": [0.57, 2.71, 9.39], "Si89": [7.45, 4.66, 6.32], "Si101": [0.45, 1.8, 10.81], "Si102": [11.23, 7.98, 11.13], "Si107": [9.01, 3.83, 8.68], "Si108": [1.57, 6.64, 0.43], "Sn110": [11.05, 4.58, 10.74]}}, {"charge": "0", "unpaired_electrons": 0, "lowest_of_the_charges_tried_at_fermi_levels": "above 0.04 eV and below 4.08 eV", "formation_energy_in_r2scan_ev": 4.33, "bonds_of_the_added_Sn": "O at 1.94, N at 1.95, N at 2.02, N at 2.03 Å", "unpaired_electrons_tried_in_either_method": [0], "starts": {"HSE06": 1, "r²SCAN": 7}, "largest_force_ev_per_angstrom": 0.017, "relaxed_positions_of_atoms_that_moved_over_0.15_angstrom": {"N3": [0.73, 8.14, 0.69], "N11": [5.97, 4.46, 7.26], "N14": [11.99, 6.41, 10.92], "N16": [-0.14, 2.85, 0.45], "O22": [7.84, 4.07, 4.83], "O23": [8.63, 3.99, 7.15], "O24": [6.63, 4.82, 0.59], "O25": [9.63, 2.35, 8.77], "O38": [3.65, 5.99, 7.98], "O41": [11.28, 8.89, 9.81], "O45": [1.75, 0.93, 11.15], "O46": [10.24, 4.83, 9.01], "O47": [3.53, 4.4, 5.93], "O56": [10.83, 0.94, 10.63], "O58": [8.96, 10.84, 9.2], "O62": [11.43, 11.17, 8.46], "O66": [0.57, 2.72, 9.38], "Si89": [7.46, 4.67, 6.31], "Si102": [11.25, 7.93, 11.13], "Si107": [9.03, 3.83, 8.67], "Si108": [1.52, 6.63, 0.36], "Sn110": [11.09, 4.69, 10.76]}}, {"charge": "−1", "unpaired_electrons": 1, "carriers": "on or beside the defect", "formation_energy_in_r2scan_ev": 7.74, "correction_included_in_hse06_ev": 0.22, "bonds_of_the_added_Sn": "N at 1.99, O at 2.06, N at 2.08, N at 2.20, Si at 2.87 Å", "atoms_with_most_spin": [{"atom": "Sn110", "spin": 0.34}, {"atom": "O46", "spin": 0.14, "from_the_added_atom_angstrom": 2.1, "bonds": "Si at 1.59, Sn at 2.06 Å"}, {"atom": "Si105", "spin": 0.12, "from_the_added_atom_angstrom": 2.9, "bonds": "O at 1.63, O at 1.64, O at 1.65, O at 1.70, Sn at 2.87 Å"}], "unpaired_electrons_tried_in_either_method": [1], "starts": {"HSE06": 1, "r²SCAN": 12}, "largest_force_ev_per_angstrom": 0.026, "relaxed_positions_of_atoms_that_moved_over_0.15_angstrom": {"N3": [0.73, 8.13, 0.68], "N11": [5.92, 4.43, 7.26], "N14": [11.98, 6.41, 10.91], "N16": [-0.11, 2.85, 0.39], "N17": [7.59, 4.03, 9.63], "O22": [7.84, 4.08, 4.79], "O23": [8.46, 3.72, 7.13], "O25": [9.85, 2.56, 8.91], "O38": [3.61, 5.95, 7.99], "O41": [11.24, 8.91, 9.81], "O45": [1.73, 0.8, 11.31], "O46": [9.9, 5.17, 8.84], "O47": [3.53, 4.44, 5.86], "O56": [10.85, 0.9, 10.68], "O58": [8.88, 11.11, 9.24], "O60": [7.68, 6.19, 6.28], "O62": [11.34, 11.18, 8.45], "O63": [7.41, 9.07, 9.67], "O66": [0.88, 2.32, 9.36], "Si89": [7.41, 4.59, 6.3], "Si97": [10.19, 1.02, 9.2], "Si101": [0.5, 1.78, 10.86], "Si102": [11.25, 7.93, 11.11], "Si107": [8.97, 3.9, 8.63], "Si108": [1.51, 6.6, 0.34], "Si109": [4.5, 5.31, 6.8], "Sn110": [11.1, 4.69, 10.44]}}, {"charge": "−2", "unpaired_electrons": 0, "carriers": "on or beside the defect", "lowest_of_the_charges_tried_at_fermi_levels": "above 4.08 eV", "formation_energy_in_r2scan_ev": 11.02, "correction_included_in_hse06_ev": 1.09, "bonds_of_the_added_Sn": "N at 2.02, O at 2.11, N at 2.14, N at 2.33, Si at 2.52 Å", "unpaired_electrons_tried_in_either_method": [0, 2], "starts": {"HSE06": 1, "r²SCAN": 19}, "largest_force_ev_per_angstrom": 0.04, "relaxed_positions_of_atoms_that_moved_over_0.15_angstrom": {"N1": [5.66, 7.45, 11.08], "N3": [0.75, 8.11, 0.67], "N9": [9.34, 4.61, 0.15], "N11": [5.91, 4.42, 7.27], "N14": [11.99, 6.41, 10.89], "N16": [-0.1, 2.81, 0.4], "N17": [7.59, 3.95, 9.62], "N18": [3.04, 6.82, 10.71], "O22": [7.82, 4.1, 4.77], "O23": [8.42, 3.66, 7.1], "O25": [9.9, 2.59, 8.88], "O29": [2.42, 2.85, 7.65], "O31": [3.15, 11.38, 3.86], "O33": [2.3, 4.41, 9.61], "O38": [3.61, 5.94, 8.03], "O41": [11.23, 8.91, 9.81], "O44": [0.74, 9.13, 7.24], "O45": [1.69, 0.68, 11.41], "O46": [9.79, 5.23, 8.77], "O47": [3.5, 4.44, 5.89], "O55": [3.88, 1.88, 5.76], "O56": [10.81, 0.88, 10.7], "O58": [8.85, 11.19, 9.26], "O60": [7.66, 6.18, 6.26], "O62": [11.3, 11.17, 8.45], "O63": [7.39, 9.13, 9.62], "O66": [1.02, 2.14, 9.43], "O69": [8.41, 5.98, 2.43], "O70": [6.38, 7.11, 3.8], "Si80": [2.78, 3.0, 6.13], "Si81": [4.35, 1.19, 4.41], "Si84": [0.53, 9.75, 8.7], "Si88": [9.62, 5.78, 1.33], "Si89": [7.39, 4.57, 6.29], "Si93": [7.87, 7.27, 3.23], "Si97": [10.19, 1.04, 9.21], "Si101": [0.5, 1.73, 10.91], "Si102": [11.27, 7.91, 11.1], "Si105": [1.24, 3.57, 8.58], "Si107": [8.97, 3.91, 8.59], "Si108": [1.52, 6.58, 0.33], "Si109": [4.47, 5.3, 6.82], "Sn110": [11.17, 4.67, 10.27]}}], "notes_on_the_results": {"warnings": ["HSE06 often shares a hole between two O in silica, as at five of our six sites of Al there, where spin resonance finds it on one."]}}